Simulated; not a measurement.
{"formula": "MnNi2ZnN", "space_group": "P4/mmm", "property": "orbital make-up of the electronic states", "method": {"name": "r²SCAN, with Löwdin's projections of the states", "program": "our DFT code", "known_error": "In our tests on 61 crystals, our DFT code and VASP agreed within 0.05 eV on a centre and 1 point on a share nine times in ten, but another choice of orbitals often changes a share by 10 to 60% of itself, and typically moves a centre by 0.1 eV, or by 0.3 for an early metal's d and 0.7 for a metal's p."}, "notes": ["Our DFT code projects the states on free atoms' orbitals, made orthogonal by Löwdin's method, and our own script averages over energy, so counts and shares are approximate.", "A shell's centre is the mean energy of the middle 80% of its filled states, over all its element's atoms, and its marks are the means around their 10% and 90% points. Its count includes its share of the bonds, so a formally empty shell has one too.", "What a shell has below the lowest energy that is counted, as in the 2s bands of N, O and F, is left out, so its count can be short.", "In our tests against measurement (in arXiv:1505.05245 and arXiv:2007.11150), r²SCAN put the d states of Zn and Cd 1.6 to 3.2 eV too high.", "Energies are from the Fermi level, and states are counted down to −12 eV, or −17 for Zn 3d. A shell may have gaps between its marks, so its centre is a mean and needn't be a level. Weight in a distant band can pull a mark far out, and the centre too.", "Densities of states are of both spins, and are converged to about 5%, except beside narrow peaks and in dips. Those at the Fermi level are averaged over about 0.1 eV, so beside a steep edge they take in its tail.", "The rest of the states lies in shells that aren't named, such as most elements' outer s, or in no orbital, as between the atoms. Most metals' empty p shells aren't projected on, so their neighbours' counts and shares take in part of that weight.", "The remaining notes are on the crystal's structure and ground state.", "r²SCAN can give a metal moments that are too large, or that the real one lacks, and can choose the wrong order."], "values": {"filled_shells": {"Mn 3d": {"electrons_per_atom": 5.6, "centre_eV": -3.07, "lower_mark_eV": -6.2, "upper_mark_eV": -1.0}, "Ni 3d": {"electrons_per_atom": 8.8, "centre_eV": -1.95, "lower_mark_eV": -4.3, "upper_mark_eV": -0.7}, "Zn 3d": {"electrons_per_atom": 10.0, "centre_eV": -7.52, "lower_mark_eV": -7.8, "upper_mark_eV": -7.2}, "N 2p": {"electrons_per_atom": 4.4, "centre_eV": -6.55, "lower_mark_eV": -8.3, "upper_mark_eV": -2.7}}, "states_at_the_fermi_level_per_eV_per_atom": 0.44, "mean_states_per_eV_per_atom_in_ranges_from_the_fermi_level": {"−1.5 to 0 eV": 1.17, "−0.3 to 0 eV": 0.59, "0 to 0.3 eV": 0.37, "0 to 1.5 eV": 0.33}, "shares_at_the_fermi_level_percent": {"Ni 3d": 53, "Mn 3d": 22, "N 2p": 8, "the rest": 17}, "states_at_the_fermi_level_per_eV_per_atom_of_its_element": {"Mn 3d": 0.49, "Ni 3d": 0.59, "Zn 3d": 0.008, "N 2p": 0.18}}, "structure": {"cell": {"a": 3.798, "c": 3.797}, "sites": [["Mn", "1a", 0, 0, 0], ["Ni", "2e", 0, 0.5, 0.5], ["Zn", "1c", 0.5, 0.5, 0], ["N", "1b", 0, 0, 0.5]], "relaxed_in": "r²SCAN", "starting_structure": "a calculated one from the Alexandria database"}, "ground_state": {"method": "r²SCAN", "program": "our DFT code", "energy_above_hull_meV_per_atom": 82, "magnetic_order": "antiferromagnetic"}, "notes_on_the_results": {"notes": ["Within 1.5 eV of the Fermi level the density of states, per eV and atom and averaged over about 0.1 eV, is highest (2.39) at −1.45 eV. It stays above half of that from −2.12 to −1.07 eV, which reaches beyond those 1.5 eV. Within 1.5 eV of the Fermi level it is lowest (0.20) at +1.05 eV."]}, "run_times": {"this_property": ["Our DFT code, r²SCAN single point with density of states (10 atoms, 405 k-points, 2,601-point k-mesh for the density of states, spin-polarised): 18 s on 16 vCPUs (AMD EPYC)."]}}